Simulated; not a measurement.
{"formula": "CdHfO3", "space_group": "Pnma", "property": "orbital make-up of the electronic states", "method": {"name": "r²SCAN, with Löwdin's projections of the states", "program": "our DFT code", "known_error": "In our tests on 61 crystals, our DFT code and VASP agreed within 0.05 eV on a centre and 1 point on a share nine times in ten, but another choice of orbitals often changes a share by 10 to 60% of itself, and typically moves a centre by 0.1 eV, or by 0.3 for an early metal's d and 0.7 for a metal's p."}, "notes": ["Our DFT code projects the states on free atoms' orbitals, made orthogonal by Löwdin's method, and our own script averages over energy, so counts and shares are approximate.", "A shell's centre is the mean energy of the middle 80% of its filled states, over all its element's atoms, and its marks are the means around their 10% and 90% points. Its count includes its share of the bonds, so a formally empty shell has one too.", "What a shell has below the lowest energy that is counted, as in the 2s bands of N, O and F, is left out, so its count can be short.", "In our tests against measurement (in arXiv:1505.05245 and arXiv:2007.11150), r²SCAN put the d states of Zn and Cd 1.6 to 3.2 eV too high.", "Energies are from the valence-band top, and states are counted down to −12 eV, or −17 for Cd 4d. A shell may have gaps between its marks, so its centre is a mean and needn't be a level. Weight in a distant band can pull a mark far out, and the centre too.", "The shares of the highest filled and the lowest empty state are means over any states that are degenerate with them. Those within 0.3 eV can differ, since a flatter band nearby can outweigh that state.", "These states are calculated without spin–orbit coupling, which would split Hf 5d.", "The remaining notes are on the crystal's structure and ground state.", "The gap in r²SCAN is typically 20 to 30% too narrow, by our tests."], "caution": "Some of these results are doubtful; see the notes after them.", "values": {"filled_shells": {"Cd 4d": {"electrons_per_atom": 10.0, "centre_eV": -6.3, "lower_mark_eV": -6.6, "upper_mark_eV": -5.0}, "Hf 5d": {"electrons_per_atom": 1.7, "centre_eV": -2.97, "lower_mark_eV": -4.7, "upper_mark_eV": -1.1}, "O 2p": {"electrons_per_atom": 5.1, "centre_eV": -1.82, "lower_mark_eV": -4.2, "upper_mark_eV": -0.3}}, "shares_within_0.3_eV_of_the_valence_band_top_percent": {"O 2p": 92, "Cd 4d": 4, "Hf 5d": 1, "the rest": 2}, "shares_within_0.3_eV_of_the_conduction_band_bottom_percent": {"O 2p": 12, "Hf 5d": 2, "the rest": 86}, "shares_of_the_highest_filled_state_percent": {"O 2p": 94, "Cd 4d": 4, "the rest": 2}, "shares_of_the_lowest_empty_state_percent": {"O 2p": 9, "Hf 5d": 1, "the rest": 89}}, "structure": {"cell": {"a": 5.666, "b": 7.978, "c": 5.504}, "sites": [["Cd", "4c", 0.045, 0.25, 0.4901], ["Hf", "4a", 0, 0, 0], ["O", "4c", 0.4516, 0.25, 0.6097], ["O", "8d", 0.1934, 0.5585, 0.6897]], "relaxed_in": "r²SCAN", "starting_structure": "a calculated one from the Materials Project"}, "ground_state": {"method": "r²SCAN", "program": "our DFT code", "energy_above_hull_meV_per_atom": 18, "magnetic_order": "none"}, "notes_on_the_results": {"notes": ["The rest of the states lies in shells that aren't named, such as most elements' outer s, or in no orbital, as between the atoms. At the conduction-band bottom it is so large that the named shells are a poor description. Most metals' empty p shells aren't projected on, so their neighbours' counts and shares take in part of that weight."]}, "run_times": {"this_property": ["Our DFT code, r²SCAN single point with density of states (20 atoms, 100 k-points, 700-point k-mesh for the density of states): 35 s on 16 vCPUs (AMD EPYC)."]}}